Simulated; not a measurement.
{"formula": "Na2Au2Si", "space_group": "C2/c", "property": "optical response and colour of a metal", "method": {"name": "r²SCAN", "program": "dft", "known_error": "In our tests on 21 metals, its reflectance near 633 nm missed the measured one by 4 percentage points in the median, but by 19 to 28 in copper, TiN and AuAl₂, and in an earlier test by 38 in VN."}, "notes": ["The spectrum is that of independent particles, without local fields or spin–orbit coupling. The free electrons' damping isn't calculated, but taken as 0.1 eV. The transitions between bands are smeared by 0.1 eV, and their lifetimes, which would smooth peaks and dips, are left out.", "A reflectance is a flat surface's at normal incidence, and the colour is that of its mirror reflection in daylight. They and ε are means over polarisations. The film is free-standing and has that mean ε, and the sunlight is AM1.5G. The sphere is far smaller than the wavelength, and a value for a range is a mean over photon energy.", "r²SCAN puts the filled d bands of Au too high, so any transitions from them begin too low, in a true metal by some tenths of an eV.", "The lowest plasmon is taken as the first energy at which ε₁ rises through zero with an ε₂ under 2, or under 5 if that zero is sharp. The strongest peak of energy loss can lie far higher. Over 8 eV ε₁ often grazes zero, so the plasmon can be many eV wide, and another zero could have counted. Its energy hasn't been tested against measurement."], "values": {"unscreened_plasma_energy_of_free_electrons_eV": 4.34, "least_unscreened_plasma_energy_over_polarisations_eV": 2.89, "polarisation_of_plasmon_and_onset": "in the direction in which the crystal conducts best", "lowest_plasmon_eV": 8.54, "interband_onset_eV": null, "reflectance_percent": {"450 nm": 53, "550 nm": 52, "633 nm": 52, "650 nm": 52}, "permittivity_at_633_nm": {"ε1": -5.3, "ε2": 12}, "interband_ε2": {"0.5 eV": 49, "0.75 eV": 35, "1 eV": 23, "1.25 eV": 16, "1.5 eV": 13, "2 eV": 11, "3 eV": 6.8, "5 eV": 4.2}, "plasmonic_quality_−ε1/ε2_at_633_nm": 0.45, "colour_CIELAB": {"L*": 77, "a*": 1, "b*": -2, "C*": 2}, "sunlight_absorbed_by_an_opaque_piece_percent": 43, "daylight_through_a_10_nm_film_percent": 38, "width_of_hyperbolic_range_eV": 0.0, "absorption_of_a_small_sphere_in_water_um2_per_um3": {"400 to 700 nm": 20, "700 to 1350 nm": 8.2}, "mean_interband_ε2_from_800_to_2500_nm": 25}, "structure": {"cell": {"a": 9.591, "b": 5.778, "c": 7.821, "beta": 99.59}, "sites": [["Na", "8f", 0.1534, 0.116, 0.1603], ["Au", "8f", 0.1243, 0.3622, 0.4992], ["Si", "4e", 0, 0.5914, 0.25]], "relaxed_in": "r²SCAN", "starting_structure": "a calculated one from the Alexandria database"}, "ground_state": {"method": "r²SCAN", "program": "dft", "energy_above_hull_meV_per_atom": 49, "magnetic_order": "none"}, "notes_on_the_results": {"notes": ["The free electrons' plasma energy is 4.34 eV (5.9 at 14° from c, 3.6 at 24° from a and 2.9 along b). The plasmon is given for light polarised in the direction in which the crystal conducts best. With the transitions between bands, the lowest plasmon lies at 8.54 eV, where that polarisation's ε₁ rises through zero and ε₂, with the free electrons' part, is 1.5.", "For light polarised in the direction in which the crystal conducts best, the ε₂ of the transitions between bands is already over 1 at 0.3 eV, the lowest energy that is looked at, so no onset is given. A clear window, in which it stays under 1 just above the plasmon, is looked for only where the plasmon lies under 5 eV.", "At 633 nm, by axis, ε is −18 + 15i at 9° from c, −0.77 + 12i nearly perpendicular to the bc plane and 2.9 + 7.5i along b. Depending on the polarisation, the reflectance runs from 32 to 76%, a contrast of 44 points.", "Between 0.5 and 5 eV, a small sphere of it in water absorbs with its most prominent peak at 4.26 eV, where its cross-section for each volume is 98 μm² per μm³ and ε is −3.0 + 2.2i for the polarisation that absorbs most. The sphere's plasmon needs ε₁ near −3.5 and a small ε₂.", "From 1.26 eV to 5.78 eV, ε₁ is negative for one polarisation and positive for another, and that is the widest of several such stretches. But to count as hyperbolic it has to be larger in size than ε₂ in both, and no such range is 0.05 eV wide. Within that stretch it comes nearest at 2.56 eV, where ε is −12 + 6.4i at 17° from c and 4.6 + 6.5i along b.", "The remaining notes are on the crystal's structure and ground state.", "The crystal lies 49 meV per atom above another structure of this formula, one from our own calculations in space group Fdd2."]}, "run_times": {"this_property": ["r²SCAN single point with independent-particle optics (10 atoms, 300 k-points, 150-point k-mesh for the optics, 122 bands, k·p interpolation between the k-points): 23 s on 16 vCPUs (AMD EPYC)."]}}